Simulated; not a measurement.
{"formula": "K3AuO", "space_group": "Pm-3m", "property": "large polarons", "method": {"name": "r²SCAN+rVV10, by Fröhlich's model and Feynman's solution of it, from the band masses, the Born charges and the vibrations at Γ, with the response to a field in r²SCAN", "program": "dft", "known_error": "In our tests on six simple semiconductors and halides, the electrons' coupling lay within 20% of the value that follows from measurements in five (listed by Devreese, arXiv:cond-mat/0004497) and was half of it in CuCl (whose measured phonon we took from memory), and holes, edges of d or f bands and compounds of Pb, Bi or Po weren't tested."}, "notes": ["Spin–orbit coupling is left out. Where an edge is made of the levels of Au, other than s levels, it can change that carrier's mass severalfold, and the other values change with the mass.", "Masses are in electron masses, at the polar phonons' energy from each band edge, and α is the Fröhlich coupling. The model leaves out short-range forces, which can trap a carrier whatever its α."], "caution": "Some of these results are doubtful; see the notes after them.", "structure": {"cell": {"a": 5.177}, "sites": [["K", "3c", 0, 0.5, 0.5], ["Au", "1a", 0, 0, 0], ["O", "1b", 0.5, 0.5, 0.5]], "relaxed_in": "r²SCAN+rVV10", "starting_structure": "a measured one from the Crystallography Open Database"}, "values": {"electron_frohlich_coupling": 2.18, "electron_polaron_binding_meV": 58, "electron_polaron_mass_m_e": 0.58, "hole_frohlich_coupling": 6.07, "hole_polaron_binding_meV": null, "hole_polaron_mass_m_e": null, "mean_longitudinal_polar_phonon_meV": 26}, "ground_state": {"method": "r²SCAN+rVV10", "program": "dft", "energy_above_hull_meV_per_atom": 31, "magnetic_order": "none"}, "notes_on_the_results": {"notes": ["ε∞ is 4.38 and ε₀ is 12.3, and 1/ε∞ − 1/ε₀, as a mean over directions, is 0.147. The longitudinal polar modes that screen most lie between 18 and 39 meV.", "Electrons, at X: the conductivity mass is 0.37, and α uses ⟨√m⟩² = 0.39. Summed over the polar modes, α is 2.18, and with a mean phonon of 26 meV the length √(ħ/2mω) is 19.6 Å. The polaron is bound by 57.7 meV, and its mass is 0.58.", "Holes, at Γ: the conductivity mass is 2.5, and α uses ⟨√m⟩² = 3.0, over 3 bands. Summed over the polar modes, α is 6.07, and with a mean phonon of 26 meV the length √(ħ/2mω) is 7.0 Å. The polaron is bound by 175 meV, and its mass is 29. With the band's anisotropy, the coupling is taken to add to the polaron's mass as α = 6.73 would in a round band. The bands' mixing, which is left out, would make the polaron heavier. By direction and band, the masses run from about 0.80 to 9.8 or more, so one mass stands for them only roughly. The polaron's binding and mass count as no value, since so strongly coupled a carrier may well trap itself and hop, which a large polaron's model doesn't describe.", "With so narrow a calculated gap, ε∞ and a light band's mass can be far off, and the polarons' values with them.", "The remaining notes are on the crystal's structure and ground state.", "Learned potentials relaxed some other structures of this formula and put them higher, and DFT didn't calculate them, so one may still be lower.", "In our tests on compounds of Rh, Ir, Pd, Pt or Au with oxygen or a halogen, so narrow a gap in r²SCAN+rVV10 was typically 45 to 65% narrower than HSE06's, which may itself be too wide."]}, "run_times": {"this_property": ["r²SCAN+rVV10 finite-difference Γ-point phonons with their ground state (5 atoms, 7×7×7 k-mesh): 14 s on 16 vCPUs (AMD EPYC).", "r²SCAN DFPT permittivity and Born charges with their ground state (5 atoms, 7×7×7 k-mesh, further k-points of its own for the field's response): 25 s on 4 vCPUs (AMD EPYC).", "r²SCAN+rVV10 single point with band energies, 2 runs (5 atoms, 256 k-points): 11 s (bands at 49 k-points) and 12 s (bands at 56 k-points) on 4 vCPUs (AMD EPYC).", "Together these used 6.9 vCPU-minutes."]}}